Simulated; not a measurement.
{"formula": "NiUO4", "space_group": "Imma", "property": "lattice thermal conductivity", "of": {"temperature_K": 300}, "method": {"name": "the phonons' Boltzmann equation with three-phonon, four-phonon and isotope scattering but none by spins, and wave-like tunnelling between branches, on forces from r²SCAN+U", "program": "The DFT code, phono3py 4.13 and FourPhonon 1.3, with our own scripts for the force constants", "known_error": "In our test of r²SCAN near 300 K on 44 crystals that are bonded in three dimensions, it lay typically 13% above single crystals' measured values and 50% above polycrystals', and one in ten was off by a factor of 2. None of those was a metal or a magnet, or held hydrogen."}, "notes": ["The crystal is taken as perfectly ordered, and any mixing of its elements on one kind of site, as in a solid solution, would usually lower the conductivity, and greatly if their masses differ widely.", "The conductivity is a mean over directions, for the perfect lattice as it is at 0 K, whether or not that survives to this temperature.", "The force constants were fitted to the forces in 58 randomly displaced supercells, with Born charges found by perturbation theory with PBEsol+U, on the crystal as relaxed in that, with a U of 6.2 eV on Ni.", "The strongest bonds set the cubic forces' share, which says little of a loosely held atom.", "The carriers' medians are weighted by the heat that each mode carries, and that of the free path needn't be the product of the other two. These medians follow whichever modes still carry the heat, so more scattering can raise them.", "Branches are counted from the lowest at each wavevector.", "The phonons' mesh has 686 wavevectors, and a listed mode's share of the heat is that of all its equivalent wavevectors together. The modes nearest Γ also stand for the longer waves that the mesh misses, so their shares, and those of the lowest frequencies, depend on the mesh.", "Tunnelling between branches is in the conductivity, and is left out of the shares of the heat and of the medians.", "The heat capacity and the diffusivity too are the vibrations' alone.", "Wavevectors q are in the reciprocal axes of the conventional cell.", "The vibrations are calculated without spin–orbit coupling, which can shift them with such heavy atoms.", "The remaining notes are on the crystal's structure and ground state.", "In our tests on oxides of divalent Mn or Ni, the gap in r²SCAN with a U was mostly too narrow, by up to 1.8 eV.", "With spin–orbit coupling a gap in r²SCAN+U is usually too narrow, so it needn't be nearer the real one than the gap without.", "r²SCAN+U can choose the wrong magnetic order, or give one to a crystal that really has none."], "structure": {"cell": {"a": 6.489, "b": 6.899, "c": 6.498}, "sites": [["Ni", "4a", 0, 0, 0], ["U", "4e", 0, 0.25, 0.4663], ["O", "8h", 0, 0.0245, 0.6951], ["O", "8i", 0.1975, 0.25, 0.0308]], "relaxed_in": "r²SCAN+U (U = 2.4 eV on Ni and 1 eV on uranium)", "starting_structure": "a calculated one from the Open Quantum Materials Database"}, "values": {"conductivity_W_per_m_K": 6.8, "conductivity_by_axis_W_per_m_K": {"a": 7.3, "b": 7.3, "c": 5.9}, "isotopically_pure_conductivity_W_per_m_K": 6.8, "conductivity_in_100_nm_grains_W_per_m_K": 5.0, "conductivity_by_axis_within_one_100_nm_grain_W_per_m_K": {"a": 5.6, "b": 5.3, "c": 4.0}, "frequency_below_which_heat_is_carried_in_100_nm_grains_cm-1": {"50%": 85, "90%": 380}, "percent_of_heat_by_the_lowest_three_branches_in_100_nm_grains": 56, "lattice_thermal_diffusivity_mm2_per_s": 2.5, "isochoric_heat_capacity_MJ_per_m3_K": 2.74, "heat_carriers": {"median_free_path_nm": 22, "median_speed_km_per_s": 2.7, "median_lifetime_ps": 7.4, "percent_of_heat_capacity_that_carries_half_the_heat": 1.8}, "frequency_below_which_heat_is_carried_cm-1": {"50%": 67, "90%": 251}, "percent_of_heat_by_frequency_cm-1": {"0 to 50": 35, "50 to 100": 35, "100 to 150": 13, "150 to 200": 3, "200 to 250": 3, "250 to 300": 1, "300 to 350": 1, "350 to 400": 1, "400 to 450": 2, "over 450": 4}, "percent_of_heat_by_branch": {"1": 26, "2": 25, "3": 15, "4": 7, "5": 8, "6": 1, "7 to 36": 16}, "modes_that_carry_the_most_heat": [{"branch": 2, "at": "q = (0, 1/7, 0)", "equivalent_wavevectors": 2, "frequency_cm-1": 19, "speed_km_per_s": 2.7, "lifetime_ps": 200, "percent_of_heat": 3.4}, {"branch": 2, "at": "q = (0, 0, 1/7)", "equivalent_wavevectors": 2, "frequency_cm-1": 20, "speed_km_per_s": 2.7, "lifetime_ps": 160, "percent_of_heat": 2.7}, {"branch": 1, "at": "q = (1/7, 1/7, 0)", "equivalent_wavevectors": 4, "frequency_cm-1": 23, "speed_km_per_s": 2.4, "lifetime_ps": 110, "percent_of_heat": 2.5}, {"branch": 2, "at": "q = (1/7, 1/7, 0)", "equivalent_wavevectors": 4, "frequency_cm-1": 38, "speed_km_per_s": 3.5, "lifetime_ps": 37, "percent_of_heat": 1.9}, {"branch": 3, "at": "q = (1/7, 0, 1/7)", "equivalent_wavevectors": 4, "frequency_cm-1": 46, "speed_km_per_s": 4.8, "lifetime_ps": 17, "percent_of_heat": 1.6}, {"branch": 1, "at": "q = (1/7, 1/7, 1/7)", "equivalent_wavevectors": 8, "frequency_cm-1": 37, "speed_km_per_s": 3.0, "lifetime_ps": 24, "percent_of_heat": 1.6}, {"branch": 1, "at": "q = (0, 0, 1/7)", "equivalent_wavevectors": 2, "frequency_cm-1": 13, "speed_km_per_s": 1.8, "lifetime_ps": 200, "percent_of_heat": 1.5}, {"branch": 2, "at": "q = (1/7, 1/7, 1/7)", "equivalent_wavevectors": 8, "frequency_cm-1": 45, "speed_km_per_s": 3.3, "lifetime_ps": 18, "percent_of_heat": 1.4}], "heat_capacity_weighted_anharmonic_linewidth_percent_of_frequency": 3.2, "cubic_forces_at_classical_thermal_displacements_percent_of_harmonic": 14, "four_phonon_percent_of_heat_carrying_phonons_scattering": 7, "tunnelling_percent_of_conductivity": 7}, "ground_state": {"method": "r²SCAN+U", "program": "dft", "energy_above_hull_meV_per_atom": 10, "magnetic_order": "antiferromagnetic"}, "notes_on_the_results": {"notes": ["The forces are those of the antiferromagnetic state that was calculated, at 0 K. Its spins then have less symmetry than the crystal, so the fit averages the force constants over their domains, and misses the harmonic forces by 0.7%. Heat that the spins carry is left out, and so is their scattering of phonons. That scattering would lower the lattice's part, above all where the spins are disordered. In our test at 300 K, MnF₂, MnO and MnTe, and NiO and Fe₂O₃ with a U, came out at 0.7 to 1.4 times their measured conductivities, but Cr₂O₃ at 3.4 times.", "The conductivity would be 7% higher without four-phonon scattering, and unchanged in the relaxation-time approximation.", "Our own correction for the longest sound waves, which phono3py's mesh samples poorly, gives 10% of the conductivity.", "The grains' walls are taken to scatter every phonon. The conductivity in grains includes 0.45 W/(m K) of tunnelling, which was calculated again with the walls' scattering added to the modes' widths. The values by axis within one grain include tunnelling.", "Tunnelling isn't calculated again for the mean values without four-phonon scattering and with one isotope of each element, but is held at 0.45 W/(m K).", "By the fitted force constants, the lowest optical mode at Γ is 61 cm⁻¹, moving the atoms mostly along c, with 88% of its kinetic energy on U and 12% on O; and the lowest mode of the waves that double the cell, at q = (1/2, 1/2, 0), is 64 cm⁻¹, moving the atoms mostly along c, with 83% of its kinetic energy on U. A mode can be low because its atoms are heavy, so these shares needn't show which atom is held most loosely.", "A separate calculation of its harmonic spectrum, by frozen waves, found no imaginary mode at its own wavevectors."]}, "run_times": {"this_property": ["Drawing of randomly displaced supercells: 3 s on 4 vCPUs (Intel Xeon).", "r²SCAN+U single point, 62 runs (spin-polarised): from 1.7 min (72 atoms, 4 k-points) to 11 min (120 atoms, 6 k-points) on 16 vCPUs, summing to 5.9 h.", "PBEsol+U single point (24 atoms, 32 k-points, spin-polarised): 57 s on 4 vCPUs (AMD EPYC).", "PBEsol+U single point (24 atoms, 128 k-points, spin-polarised): 76 s on 16 vCPUs (AMD EPYC).", "PBEsol+U relaxation (24 atoms, 32 k-points, spin-polarised, 9 steps): 2.0 min on 16 vCPUs (Intel Xeon).", "PBEsol+U single point with band energies, 3 runs (24 atoms, 128 k-points, spin-polarised): from 49 s (bands at 11 k-points) to 79 s (bands at 34 k-points) on 16 vCPUs (AMD EPYC), summing to 3.0 min.", "PBEsol+U DFPT permittivity and Born charges with their ground state (24 atoms, 63 k-points, 128-point k-mesh for the field's response in a reduced basis, spin-polarised): 6.4 min on 16 vCPUs (AMD EPYC).", "phono3py and FourPhonon, phonon Boltzmann transport with three-phonon scattering and randomly sampled four-phonon processes, after a fit of force constants to given forces (12 atoms, 686 three-phonon q-points): 3.2 min on 16 vCPUs (AMD EPYC).", "Together these used 99 vCPU-hours."]}}